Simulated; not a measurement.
{"film": "amorphous In–Ga–Zn oxide (In:Ga:Zn = 5:1:3)", "defect": "an oxygen vacancy", "method": "Plane-wave PAW DFT in VASP 6.6.1, with the potentials In_d, Ga_d_GW, Zn, O and H, at 450 eV, in a periodic amorphous cell of about 72 metal atoms, made self-consistent at the one k-point (¼, ¼, ¼). Each run begins with a rough one in PBEsol, which in a charged cell gives a BRMIX warning, as it starts from neutral atoms. Every run is a single point at a structure that r²SCAN relaxed in our DFT code, in a cell that a learned potential had quenched. A defect's structure is a minimum from a search about one site. It needn't be the lowest there, nor its charge the stable one. The cell has one defect for about 100 O, and a uniform background cancels any charge. Its O are matched to the perfect film's by the least movement, which also names any vacant site, and a distance from the defect is from the nearest of that site and its H. The O K edge is the absorption of X-rays by one O's 1s electron, in the dipole approximation, as the mean of three polarisations. The cell is made self-consistent, without spin, with a whole 1s electron or half of one taken from that O and from the cell, in the meta-GGA r²SCAN or LAK. With that density held, the empty levels are found at four special k-points. A line's energy is its level, plus the cost in total energy of the whole hole in the same functional, plus one constant for each method, which puts crystalline ZnO's highest peak at 537.6 eV, the median of seven published spectra, which span 1.1 eV. Lines are Gaussians, 1 eV wide at half height, and there are no vibrations or excitations of a second electron. Everything is for 528 to 548 eV. The edge is where the cross-section first reaches 0.25 Mb, the mean energy is weighted by it, and a peak is a maximum that stands out by 3% of the highest. An initial-state shift is the depth of r²SCAN's 1s level with no hole, less the mean in the perfect cell. For that, the levels of the half of the atoms that lie furthest from the defect are aligned with the perfect cell's. The O is the hydroxyl's, or at a vacancy the one within 4 Å whose level the vacancy changes most, up or down. It's compared with the O at the same site of the perfect film. A film's spectrum would be the mean over all its O. The initial-state shifts aren't corrected for the charged defect's periodic images or background. In, Ga and Zn count as bonded to O within 2.65, 2.35 and 2.5 Å, and to H within 2.45, 2.2 and 2.25, and H to O within 1.3.", "film's_making": "The film is modelled by 6 cubic, periodic and stoichiometric cells of 168 atoms, with no surface and no hydrogen of their own. A learned potential cooled each from a melt, at 10 K/ps from 1,900 to 700 K, at no pressure. 2 more of this film's cells were dropped for beginning to crystallise. r²SCAN relaxed the cells to zero pressure, though a cube keeps a shear stress of about 1 GPa, and aged them: it put a vacancy (neutral, and +2) or a proton at each O, or a hydride beside each metal atom, relaxed, undid that and relaxed again, and kept any form that was over 0.04 eV lower with no O–O or metal–metal bond. A wider search can still find lower ones. A sputtered or ALD film isn't made so, and its structure may differ.", "known_errors": "At three sites in r²SCAN with a whole hole, a 3×3×3 mesh in place of the four k-points changed the cross-section by 1% on average, and moved the edge and peaks by at most 0.1 eV, though a faint peak can come or go. No larger cell was tried, and no second code has repeated a spectrum.", "lab_check": "Six measured peaks of crystalline β-Ga₂O₃, In₂O₃ and Mg(OH)₂ were compared with our nearest ones. On the scale that we had fixed beforehand, from the highest peaks of ZnO and MgO, r²SCAN's with a whole hole were 1.0 eV off on average, or 30% of the peaks' spacing, which misses our bar of 15%. That matched different peaks of MgO, so after seeing the spectra we set the scale here on ZnO alone. On it the miss is 0.5 eV (15%) with a whole hole in either functional, which is no fresh test. Half a hole does as well on the oxides, but gives no separate first peak in the hydroxide. The heights weren't checked, and we found no measured spectrum of a film like these or of a defect.", "series": "O K edges: oxygen vacancies in amorphous In–Ga–Zn oxide (In:Ga:Zn = 5:1:3)", "cell": {"name": "cell 5, site 89, from a later search", "atoms_with_no_defect": "In40 Ga8 Zn24 O96", "side_Å": 12.97, "film's_density_g/cm³": 6.31}, "charge": "+2", "metals_about_the_vacant_site_in_the_perfect_film": "In3Zn", "atoms_within_4_Å_of_the_defect_or_described_below,_by_their_numbers_in_this_cell,_xyz_in_Å": "the vacant site: 0.00 0.00 0.00; Zn 58: -1.44 1.24 -1.07; O 92: -0.02 2.39 -0.27; O 154: -2.05 0.93 0.86; In 23: 1.90 1.52 0.06; In 29: 1.30 -1.56 1.48; O 115: -0.26 -2.46 0.49; In 16: -2.00 -1.16 1.10; O 86: -0.20 -0.58 2.55; O 99: 2.79 -0.32 0.60; O 80: -0.82 0.50 -2.78; O 150: 2.19 0.63 -1.94; In 5: -0.70 2.27 1.83; O 163: 1.33 1.75 2.15; O 161: -2.40 -1.71 -0.94; O 160: 0.84 -2.29 -2.43; In 39: -0.89 -3.03 -1.58; In 17: 1.08 -0.40 -3.51; O 103: -3.34 0.96 -1.54; Zn 48: 3.55 -0.61 -1.25", "about_this_form": ["A wider search in r²SCAN has since found a lower form at this site and charge."], "O": "atom 115", "is": "the most changed O within 4 Å", "neighbours_(and_how_many_O_each_metal_has)": "In at 2.06 Å (4 O), In at 2.21 Å (6 O), In at 2.24 Å (5 O), In at 2.25 Å (6 O)", "from_the_defect_Å": 2.52, "in_the_perfect_film": "In at 2.07 Å (5 O), In at 2.10 Å (5 O), In at 2.18 Å (5 O), In at 2.46 Å (6 O)", "moved_from_there_Å": 0.27, "initial-state_shift_in_r²SCAN_eV": 0.4, "of_which_the_change_from_the_perfect_film_eV": 0.54, "absorption_in_the_perfect_film": {"cross-section_in_Mb_at_every_0.5_eV_from_528_eV": {"r²SCAN, whole hole": "0.00 0.00 0.00 0.00 0.01 0.03 0.10 0.26 0.50 0.78 0.97 0.86 0.62 0.48 0.42 0.41 0.53 0.77 1.02 1.12 1.00 0.80 0.68 0.63 0.62 0.57 0.50 0.41 0.35 0.30 0.27 0.28 0.29 0.28 0.27 0.27 0.29 0.29 0.30 0.33 0.34", "r²SCAN, half a hole": "0.00 0.00 0.00 0.01 0.03 0.08 0.17 0.31 0.53 0.83 1.01 0.90 0.68 0.51 0.44 0.46 0.58 0.80 1.08 1.23 1.13 1.01 0.92 0.90 0.86 0.76 0.65 0.56 0.45 0.37 0.35 0.36 0.35 0.33 0.31 0.31 0.31 0.32 0.36 0.37 0.37", "LAK, whole hole": "0.00 0.00 0.00 0.00 0.01 0.03 0.12 0.29 0.52 0.76 0.91 0.81 0.60 0.47 0.42 0.41 0.51 0.77 1.01 1.08 0.96 0.76 0.64 0.59 0.58 0.55 0.48 0.41 0.35 0.30 0.27 0.27 0.29 0.28 0.27 0.27 0.29 0.30 0.30 0.33 0.34"}, "peaks_in_eV_(and_Mb)": {"r²SCAN, whole hole": "533.0 (0.97), 537.5 (1.12)", "r²SCAN, half a hole": "533.0 (1.01), 537.5 (1.23)", "LAK, whole hole": "533.0 (0.92), 537.4 (1.08)"}, "edge_eV": {"r²SCAN, whole hole": 531.47, "r²SCAN, half a hole": 531.31, "LAK, whole hole": 531.4}, "mean_energy_eV": {"r²SCAN, whole hole": 538.25, "r²SCAN, half a hole": 538.4, "LAK, whole hole": 538.25}}, "absorption_with_the_defect": {"cross-section_in_Mb_at_every_0.5_eV_from_528_eV": {"r²SCAN, whole hole": "0.00 0.00 0.00 0.00 0.01 0.04 0.12 0.31 0.57 0.80 0.97 0.92 0.76 0.62 0.52 0.50 0.55 0.62 0.75 0.91 0.85 0.67 0.56 0.51 0.53 0.58 0.55 0.49 0.43 0.38 0.33 0.29 0.27 0.28 0.31 0.36 0.42 0.46 0.43 0.39 0.39", "r²SCAN, half a hole": "0.00 0.00 0.00 0.00 0.02 0.08 0.19 0.38 0.58 0.81 1.00 1.04 0.89 0.71 0.59 0.58 0.63 0.71 0.90 1.05 0.97 0.81 0.70 0.67 0.73 0.74 0.67 0.61 0.54 0.46 0.38 0.34 0.34 0.34 0.38 0.43 0.49 0.48 0.45 0.45 0.44", "LAK, whole hole": "0.00 0.00 0.00 0.00 0.01 0.06 0.16 0.35 0.58 0.77 0.91 0.87 0.75 0.62 0.53 0.50 0.53 0.59 0.74 0.87 0.80 0.63 0.52 0.48 0.50 0.56 0.54 0.47 0.41 0.38 0.34 0.29 0.26 0.28 0.31 0.36 0.42 0.46 0.42 0.38 0.38"}, "peaks_in_eV_(and_Mb)": {"r²SCAN, whole hole": "533.1 (0.98), 537.6 (0.92), 540.6 (0.58), 546.5 (0.46)", "r²SCAN, half a hole": "533.3 (1.06), 537.5 (1.05), 540.2 (0.75), 546.2 (0.50)", "LAK, whole hole": "533.1 (0.92), 537.6 (0.88), 540.6 (0.56), 546.5 (0.46)"}, "edge_eV": {"r²SCAN, whole hole": 531.38, "r²SCAN, half a hole": 531.17, "LAK, whole hole": 531.27}, "mean_energy_eV": {"r²SCAN, whole hole": 538.44, "r²SCAN, half a hole": 538.52, "LAK, whole hole": 538.42}}, "change_from_the_perfect_film_eV": {"edge": {"r²SCAN, whole hole": -0.1, "r²SCAN, half a hole": -0.14, "LAK, whole hole": -0.13}, "mean energy": {"r²SCAN, whole hole": 0.19, "r²SCAN, half a hole": 0.12, "LAK, whole hole": 0.17}}, "run_times": ["r²SCAN ground state, with core levels and field gradients, in VASP, 2 runs (167 to 168 atoms): 641 to 848 s each on 16 vCPUs (AMD EPYC, Intel Xeon).", "r²SCAN single point with a core hole, and its absorption at that density, in VASP, 2 runs (167 to 168 atoms): 2,290 to 2,924 s each on 16 vCPUs (AMD EPYC, Intel Xeon).", "r²SCAN single point with half a core hole, and its absorption at that density, in VASP, 2 runs (167 to 168 atoms): 2,086 to 2,333 s each on 16 vCPUs (AMD EPYC, Intel Xeon).", "LAK single point with a core hole, and its absorption at that density, in VASP, 2 runs (167 to 168 atoms): 3,115 to 3,310 s each on 16 vCPUs (AMD EPYC).", "LAK ground state, with core levels and field gradients, in VASP, 2 runs (167 to 168 atoms): 760 to 861 s each on 16 vCPUs (AMD EPYC)."]}